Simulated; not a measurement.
{"formula": "CoNi14Zn", "space_group": "Amm2", "property": "magnetocrystalline anisotropy and orbital moments", "method": {"name": "r²SCAN with spin–orbit coupling, in the projected form, by second variation, summed by tetrahedra, without the spins' canting", "program": "dft", "known_error": "On 20 ferromagnetic metals in our tests, given their measured structures and orders, it had the measured easy direction for 16 and the anisotropy constant within a factor of two for 10, but another order can reverse its sign. r²SCAN has no unique form for spins that can tilt. On 60 random magnets with small cells, in the DFT code but with smearing, older PAW data and coarser k-meshes, the spin–orbit part in its multicollinear form, which we trust less, differed from the projected form's by a median of 21%, and had the other sign for 6."}, "notes": ["The anisotropy is for 0 K, and includes the dipolar energy. We haven't tested the orbital moments against measurements.", "An element's sites are numbered as they come in the structure.", "The remaining notes are on the crystal's structure and ground state.", "r²SCAN puts the magnetic metals Cr, Fe and Co too low in energy beside many of their compounds, so one that has been made can seem unstable, most of all where that element is among its competing phases.", "r²SCAN can give a metal moments that are too large, or that the real one lacks, and can choose the wrong order."], "caution": "Some of these results are doubtful; see the notes after them.", "structure": {"cell": {"a": 8.08, "b": 4.963, "c": 8.519}, "sites": [["Co", "2a", 0, 0, 0], ["Ni", "2b", 0.5, 0, 0.163], ["Ni", "2b", 0.5, 0, 0.6625], ["Ni", "4c", 0.2491, 0, 0.8321], ["Ni", "4c", 0.2522, 0, 0.3304], ["Ni", "4d", 0, 0.249, 0.7496], ["Ni", "4e", 0.5, 0.2492, 0.9124], ["Ni", "8f", 0.2508, 0.2491, 0.0812], ["Zn", "2a", 0, 0, 0.499]], "relaxed_in": "r²SCAN", "starting_structure": "a calculated one from the Alexandria database"}, "values": {"anisotropy_constant_MJ_per_m3": 0.011, "anisotropy_energy_meV_per_magnetic_atom": 0.0008, "easy_axis": "c", "hard_axis": "a", "direction_is_clear_of_the_k_point_error": false, "spin_magnetisation_T": 0.79, "orbital_moments_μB": {"spins along c": {"Co": 0.083, "Ni1": 0.06, "Ni2": 0.051, "Ni3": 0.053, "Ni4": 0.052, "Ni5": 0.04, "Ni6": 0.048, "Ni7": 0.051}, "spins along b": {"Co": 0.074, "Ni1": 0.056, "Ni2": 0.054, "Ni3": 0.054, "Ni4": 0.05, "Ni5": 0.041, "Ni6": 0.046, "Ni7": 0.049}}}, "ground_state": {"method": "r²SCAN", "program": "dft", "energy_above_hull_meV_per_atom": 38, "magnetic_order": "ferromagnetic"}, "notes_on_the_results": {"notes": ["Spin–orbit coupling is added to the collinear state by second variation. In r²SCAN the spin moments within atomic spheres are Co 2.00, Ni1 0.82, Ni2 0.76, Ni3 0.79, Ni4 0.74, Ni5 0.68, Ni6 0.81, Ni7 0.75, Zn −0.04 μB. The magnetic atoms are taken to be those of Co, Ni1, Ni2, Ni3, Ni4, Ni5, Ni6 and Ni7.", "The easiest direction comes out as c. Spins along b cost 0.0008 meV per magnetic atom more, and along a, the hardest, 0.0119. The barrier between the first two is K = 0.011 MJ/m³, to within about 0.064 from the k-points and how they are summed. K is too near its error, so which direction is easier isn't settled.", "In meV per magnetic atom, the energy along b less that along c is made of +0.0005 from spin–orbit coupling in second variation with smearing, −0.0008 from removing the smearing and +0.0011 from the dipolar fields between the atoms (without a sample's shape). Half the change in each element's spin–orbit energy is Co +0.0033, Ni −0.0025, Zn −0.0004. That splits what two elements cause together equally between them, and would add up to the first part if second order were exact. The shares leave out what removing the smearing adds, so they are at best a rough guide to which element causes the anisotropy.", "Orbital moments are means over a site's atoms, projected on orthogonalised (Löwdin) atomic orbitals, in second variation, and positive where parallel to the atom's spin.", "The anisotropy field 2|K|/M would be 0.0346 T and the hardness 0.15, but no field, magnetic hardness or energy product is given as a value, since K's sign isn't settled.", "The elements' parts nearly cancel, so second variation may be far off a self-consistent result.", "The dipolar part is summed over the spin density of the run without spin–orbit coupling. It leaves out each atom's field on itself, taking an atom to be all the points that lie nearest to it.", "In its projected form, r²SCAN sees the spin density only along the direction that is being tested, so a tilt of the spins away from that direction has no exchange field. Symmetry lets the spins cant when they lie along some of these directions. The projected form leaves out the energy of that canting, which can exceed the whole anisotropy, and reverse its sign.", "The finest k-mesh has 6,912 points. The directions' energies are summed on it by tetrahedra, which have no smearing but converge more slowly with the k-mesh. The density, the spin and orbital moments and the elements' shares have a Gaussian smearing of 0.1 eV. The PAW data and the cutoff, of 561 eV, are the defaults of the DFT code."]}, "run_times": {"this_property": ["r²SCAN single point (16 atoms, 256 k-points, spin-polarised): 96 s on 8 vCPUs (Intel Xeon).", "NumPy and SciPy, dipolar sum over the spin density: 8 s on 8 vCPUs (Intel Xeon).", "r²SCAN single point with force-theorem magnetic anisotropy, continued from the converged state, 2 runs (16 atoms, 256 k-points, spin-polarised): 36 min (2,048-point k-mesh for the non-self-consistent bands) and 61 min (6,912-point k-mesh for the non-self-consistent bands) on 8 vCPUs (Intel Xeon).", "Together these used 13 vCPU-hours."]}}